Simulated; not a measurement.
{"subject": "A step of wet etching: the Si–Si bond of SiH₂(OH)–Si(GeH₃)₃, attacked in water by HO₂⁻, as an oxidant, with 3 further water molecules", "context": "The cluster is a free molecule that stands for one site of SiGe, with no lattice to hold it. The etchant is met in the SC-1 clean. Clusters and etchants are crossed systematically, so this needn't be a workable etch, and one step's rate isn't a film's etch rate.", "cluster_smiles": "O[SiH2:1][Si:2]([GeH3])([GeH3])[GeH3]", "etchant_smiles": "[O-:3][OH:4]", "numbered_atoms": "1 is the centre, 2 leaves it, and 3 or an atom like it attacks, and parts from 4. Protons on N, O, S and halogens are free to move, so the names are of the starting forms.", "total_charge": -1, "method": {"search": "A learned potential (OrbMol-v2), with a correction for the solvent that we fitted to DFT, searched at random for the complexes, intermediates and saddles, with protons passing directly or by way of the other molecules. It kept only paths on which the named etchant breaks the named bond, though a water may bind the centre too, and which leave the cluster's other bonds whole. So an attack by another of the molecules, on another bond or on a capping group may be faster. Most of that search ran on a quicker network that we taught to copy the potential, which then refined the lowest. All structures are closed shells, so no path by way of radicals, or of the solid's own electrons and holes, was searched.", "structures_and_vibrations": "B3LYP-D4 in PySCF, in a C-PCM continuum of water with SMD's radii (but at least 2 Å for metals), then converged the lowest candidates, followed each saddle downhill to both its ends by relaxations in short steps, and gave the vibrations, by differences of its forces. Its basis is def2-SVP on H to F, and def2-TZVP on heavier atoms without the main groups' f functions, with diffuse functions on N, chalcogens and halogens. Every structure, vibration and energy here is from DFT or beyond. ", "energies": "Final energies are single points by PySCF, in the def2-TZVPD basis with density fitting, in SMD's continuum of water at 25 °C, with SMD18's radii for Br and I and at least 2 Å for each metal. Elements past Kr have def2's scalar-relativistic core potentials, and there is no other relativity, no spin–orbit coupling and no counterpoise correction. The second continuum is C-PCM, with 1.2 times the van der Waals radii (1.32 Å for H, and at least 2.4 Å for metals) and no surface tensions. The values in a vacuum are on the same structures. There most ions with two or more negative charges don't bind their last electrons, which only the basis holds in. CCSD(T) is a composite estimate of its basis limit in a vacuum, with ωB97M-V's solvation energy added: Hartree–Fock in quadruple zeta, MP2's correlation extrapolated from triple and quadruple zeta (both by PySCF), and Psi4's DLPNO-CCSD(T) less its local MP2 in triple zeta, with its normal cut-offs, but for a tight one on pairs and looser ones on triples. The bases are jun-cc-pV(n+d)Z for H, B to F and Al to Cl, cc-pwCVnZ for the d block, and aug-cc-pwCVnZ less its highest diffuse shell for the heavier p block, with core potentials from Cu on. The d block's outer cores and the heavier p block's d shells are correlated, and other cores are frozen. On 14 small reactions of ours, the local approximation was 0.014 eV (0.6% of their mean size) from canonical CCSD(T) on average, and at most 0.04 eV (3%), and bound every complex a little too weakly.", "charges_and_bond_orders": "Charges, Wiberg's bond orders (both in intrinsic atomic orbitals) and frontier levels are ωB97M-V's in SMD. Atoms are numbered by their lines in that point's own structure, and angles are in degrees.", "free_energies": "A free energy adds to each method's energy the zero-point and thermal terms of a rigid rotor and harmonic oscillator, with Grimme's free-rotor entropy for soft modes, at 1 mol/L. Each state is the lowest arrangement that was found for it, with no symmetry number or entropy of conformers, so values are for one bond. Changes of conformer and of hydrogen bonds, the moves of protons away from an intermediate's centre or within the reactants' and products' complexes, and a metal's uptake of water are all taken to be fast.", "barriers_and_rates": "The barrier is the largest rise in free energy along the path, from the separate reactants, their complex, or any intermediate that is reached before that rise's top. B3LYP-D4, with estimated thermal terms, judges which minima off the path are so reached. But where such a minimum seemed deep enough to raise the barrier, and its way in lay within about 30 kJ/mol of that top, ωB97M-V at 25 °C settles it for all methods. Every method's barrier is along the path that is lowest by ωB97M-V, which needn't be its own lowest. Rates are Eyring's, with no tunnelling or recrossing. The continuum is that of pure water at 25 °C at every temperature, which is a rough stand-in for a hot or concentrated bath, and its own entropy is counted in the energy. Bringing molecules together costs a gas's entropy here, so a barrier from the separate reactants probably grows too fast with temperature, by roughly 15 kJ/mol in 100 K, and these rates give no reliable activation energy."}, "known_errors": "These calculations missed their check against measurements, in every method. On 31 measured rates of molecules in water, ωB97M-V's barriers are 13 kJ/mol (17%) off on average, which is over a hundredfold in rate. It orders 49 of 53 clearly different pairs of molecules' rates rightly, but its differences are about as far off as the measured ones are large. Against 19 etch rates of Si, Ge and their compounds, each taken as one site's barrier, it's 27 kJ/mol (30%) off, and orders only 16 of 21 clear pairs rightly, so it doesn't predict selectivities. Its 22 activation energies are 30 kJ/mol (51%) too low on average. No molecule tested an oxidation, fluoride's attack on Si, or any bond of Si or Ge but Si–O, and nothing tested HfO₂, ZrO₂, a low-k film or any III–V compound but AlN. For Si–Si and Si–H bonds, ωB97M-V's barriers are 4 kJ/mol (5%) off on average against five etch rates of silicon, in baths with no oxidant. In our oxidations by peroxides, ωB97M-V is on average 14 kJ/mol (about 12% of the barrier) above CCSD(T) at 100 highest saddles whose O–O is over 1.7 Å, by up to 49, but on average level with it at 292 shorter ones. So a barrier with a long O–O is probably too high, and its choice between two mechanisms with unlike O–O lengths is unreliable. The products' complex is the lowest oxidised form that was found, which may lie further steps beyond the last saddle. In our own tests, three new searches in place of the one, with an earlier and less thorough way of following them up, moved 102 barriers by 4 kJ/mol (6%) on average, 13 of them by over 10, and by at most 26. Converging and vibrating the structures again in a triple-zeta basis on every atom moved 21 smaller cases' barriers by 1.2 kJ/mol (1.4%) on average, and by at most 4. The forces leave out the grid's response. Adding it, on a finer grid, moved 34 structures' free energies by 0.3 kJ/mol on average (0.4% of a typical barrier), and by at most 3.", "separate_reactants": {"about": "The zero of every level is the cluster alone at 1 mol/L, and the etchant together with its waters at 1 mol/L, each in the continuum. The etchant's waters are arranged as in a further search, for forms with fewer hydrogen bonds, whose softer vibrations lower the free energy. ", "cluster": {"centre": "Si2", "centre's_charge": 0.9, "centre's_neighbours": [{"atoms": "Si2–Si3", "group": "Si(Ge)(Ge)(Ge), which leaves", "length_ang": 2.341, "bond_order": 0.95, "charge": -0.11}, {"atoms": "Si2–O1", "group": "OH", "length_ang": 1.671, "bond_order": 0.75, "charge": -0.91, "hydrogen_bonds_accepted": 0, "angle_from_the_leaving_atom": 112}, {"atoms": "Si2–H8", "group": "H", "length_ang": 1.484, "bond_order": 0.93, "charge": -0.15, "angle_from_the_leaving_atom": 112}, {"atoms": "Si2–H9", "group": "H", "length_ang": 1.49, "bond_order": 0.9, "charge": -0.17, "angle_from_the_leaving_atom": 110}], "highest_filled_eV": -9.312, "lowest_empty_eV": 0.725, "imaginary_modes_counted_as_real_per_cm": ["11i"]}, "etchant_with_its_waters": {"molecules": "HO₂⁻ + 3 H₂O", "highest_filled_eV": -8.871, "imaginary_modes_counted_as_real_per_cm": ["54i"]}}, "mechanism": "oxidation in several steps", "lowest_path_found": [{"point": "the reactants' complex", "molecules": "Ge₃Si₂H₁₁O⁻ + H₂O₂ + 3 H₂O", "free_energy_at_25_C_kJ_per_mol": {"ωB97M-V": 3.0, "PBE0-D3(BJ)": -1.7, "r²SCAN-D4": -3.3, "LC-ωPBE-D3(BJ)": 5.6, "ωB97M-V in C-PCM": 0.6}, "energy_without_thermal_terms_by_ωB97M-V_kJ_per_mol": -74.6, "centre": "Si2", "centre's_charge": 0.9, "centre's_neighbours": [{"atoms": "Si2–Si3", "group": "Si(Ge)(Ge)(Ge), which leaves", "length_ang": 2.356, "bond_order": 0.91, "charge": -0.12}, {"atoms": "Si2–O1", "group": "O", "length_ang": 1.617, "bond_order": 0.9, "charge": -1.02, "hydrogen_bonds_accepted": 3, "angle_from_the_leaving_atom": 114}, {"atoms": "Si2–H13", "group": "H", "length_ang": 1.498, "bond_order": 0.88, "charge": -0.2, "angle_from_the_leaving_atom": 106}, {"atoms": "Si2–H14", "group": "H", "length_ang": 1.499, "bond_order": 0.88, "charge": -0.2, "angle_from_the_leaving_atom": 106}], "imaginary_modes_counted_as_real_per_cm": ["20i"]}, {"point": "saddle 1", "what": "Between the two ends of its descents, Si2–O7 forms.", "unstable_mode_per_cm": "66i", "that_mode_mostly_changes": ["Si2–O7"], "free_energy_at_25_C_kJ_per_mol": {"ωB97M-V": 31.4, "PBE0-D3(BJ)": 35.8, "r²SCAN-D4": 29.9, "LC-ωPBE-D3(BJ)": 41.0, "ωB97M-V in C-PCM": 26.0}, "energy_without_thermal_terms_by_ωB97M-V_kJ_per_mol": -50.6, "centre": "Si2", "centre's_charge": 0.92, "centre's_neighbours": [{"atoms": "Si2–Si3", "group": "Si(Ge)(Ge)(Ge), which leaves", "length_ang": 2.35, "bond_order": 0.91, "charge": -0.08}, {"atoms": "Si2–O1", "group": "OH", "length_ang": 1.677, "bond_order": 0.74, "charge": -0.92, "hydrogen_bonds_accepted": 0, "angle_from_the_leaving_atom": 120}, {"atoms": "Si2–O7", "group": "O(O)", "length_ang": 2.249, "bond_order": 0.22, "charge": -0.53, "hydrogen_bonds_accepted": 2, "angle_from_the_leaving_atom": 84}, {"atoms": "Si2–H13", "group": "H", "length_ang": 1.49, "bond_order": 0.87, "charge": -0.2, "angle_from_the_leaving_atom": 113}, {"atoms": "Si2–H14", "group": "H", "length_ang": 1.517, "bond_order": 0.83, "charge": -0.24, "angle_from_the_leaving_atom": 100}], "other_imaginary_modes_counted_as_real_per_cm": ["8i"]}, {"point": "intermediate 1", "what": "an adduct", "molecules": "Ge₃Si₂H₁₃O₃⁻ + 3 H₂O", "free_energy_at_25_C_kJ_per_mol": {"ωB97M-V": 7.1, "PBE0-D3(BJ)": 14.6, "r²SCAN-D4": 8.5, "LC-ωPBE-D3(BJ)": 16.9, "ωB97M-V in C-PCM": 2.7}, "energy_without_thermal_terms_by_ωB97M-V_kJ_per_mol": -79.4, "centre": "Si2", "centre's_charge": 0.92, "centre's_neighbours": [{"atoms": "Si2–Si3", "group": "Si(Ge)(Ge)(Ge), which leaves", "length_ang": 2.388, "bond_order": 0.85, "charge": -0.11}, {"atoms": "Si2–O1", "group": "OH", "length_ang": 1.796, "bond_order": 0.52, "charge": -0.91, "hydrogen_bonds_accepted": 1, "angle_from_the_leaving_atom": 93}, {"atoms": "Si2–O8", "group": "O(O)", "length_ang": 1.882, "bond_order": 0.44, "charge": -0.55, "hydrogen_bonds_accepted": 1, "angle_from_the_leaving_atom": 83}, {"atoms": "Si2–H13", "group": "H", "length_ang": 1.495, "bond_order": 0.89, "charge": -0.2, "angle_from_the_leaving_atom": 116}, {"atoms": "Si2–H14", "group": "H", "length_ang": 1.487, "bond_order": 0.89, "charge": -0.2, "angle_from_the_leaving_atom": 128}]}, {"point": "saddle 2", "what": "Between the two ends of its descents, Si3–O8 forms, Si2–Si3 breaks, O7–O8 breaks and H12 moves from O1 to O7.", "unstable_mode_per_cm": "298i", "that_mode_mostly_changes": ["O7–O8", "Si3–O8"], "free_energy_at_25_C_kJ_per_mol": {"ωB97M-V": 22.9, "PBE0-D3(BJ)": 17.8, "r²SCAN-D4": -6.8, "LC-ωPBE-D3(BJ)": 50.7, "ωB97M-V in C-PCM": 5.9}, "energy_without_thermal_terms_by_ωB97M-V_kJ_per_mol": -53.2, "centre": "Si2", "centre's_charge": 1.09, "centre's_neighbours": [{"atoms": "Si2–Si3", "group": "Si(Ge)(Ge)(Ge), which leaves", "length_ang": 2.526, "bond_order": 0.61, "charge": -0.08}, {"atoms": "Si2–O1", "group": "OH", "length_ang": 1.734, "bond_order": 0.59, "charge": -0.92, "hydrogen_bonds_accepted": 1, "angle_from_the_leaving_atom": 164}, {"atoms": "Si2–O8", "group": "O(O)", "length_ang": 1.729, "bond_order": 0.63, "charge": -0.59, "hydrogen_bonds_accepted": 0, "angle_from_the_leaving_atom": 72}, {"atoms": "Si2–H13", "group": "H", "length_ang": 1.5, "bond_order": 0.83, "charge": -0.23, "angle_from_the_leaving_atom": 87}, {"atoms": "Si2–H14", "group": "H", "length_ang": 1.493, "bond_order": 0.85, "charge": -0.22, "angle_from_the_leaving_atom": 94}], "other_changing_bonds": [{"atoms": "Si3–O8", "length_ang": 2.573, "bond_order": 0.13}, {"atoms": "O7–O8", "length_ang": 1.59, "bond_order": 0.85}], "other_imaginary_modes_counted_as_real_per_cm": ["13i"]}, {"point": "the products' complex", "molecules": "Ge₃Si₂H₁₁O₂⁻ + 4 H₂O", "free_energy_at_25_C_kJ_per_mol": {"ωB97M-V": -502.9, "PBE0-D3(BJ)": -478.1, "r²SCAN-D4": -494.2, "LC-ωPBE-D3(BJ)": -488.3, "ωB97M-V in C-PCM": -503.6}, "energy_without_thermal_terms_by_ωB97M-V_kJ_per_mol": -581.2, "centre": "Si2", "centre's_charge": 1.35, "centre's_neighbours": [{"atoms": "Si2–Si3", "group": "Si(Ge)(Ge)(Ge)(O), which leaves", "length_ang": 3.135, "bond_order": 0, "charge": 0.63}, {"atoms": "Si2–O1", "group": "O", "length_ang": 1.597, "bond_order": 0.93, "charge": -1.04, "hydrogen_bonds_accepted": 3}, {"atoms": "Si2–O7", "group": "O(Si)", "length_ang": 1.665, "bond_order": 0.68, "charge": -1.0, "hydrogen_bonds_accepted": 0}, {"atoms": "Si2–H13", "group": "H", "length_ang": 1.49, "bond_order": 0.85, "charge": -0.23}, {"atoms": "Si2–H14", "group": "H", "length_ang": 1.492, "bond_order": 0.84, "charge": -0.24}]}], "barrier": {"at_25_C_kJ_per_mol": {"ωB97M-V": 31.4, "PBE0-D3(BJ)": 37.5, "r²SCAN-D4": 33.2, "LC-ωPBE-D3(BJ)": 50.7, "ωB97M-V in C-PCM": 26.0}, "range_over_the_methods_kJ_per_mol": 24.7, "that_range_as_percent_of_ωB97M-V's_barrier": 79, "by_ωB97M-V_it_runs": "from the separate reactants to saddle 1", "its_parts_by_ωB97M-V_kJ_per_mol": {"energy_in_a_vacuum": -133.2, "the_continuum": 82.6, "zero_point_energy": 17.2, "thermal_enthalpy": -6.1, "minus_T_times_entropy": 70.8}, "the_same_rise_by_the_structures'_B3LYP-D4_kJ_per_mol": 46.0}, "rates": [{"celsius": 25, "barrier_by_ωB97M-V_kJ_per_mol": 31.4, "log10_of_the_rate_per_second_with_1_mol_per_L_of_etchant": {"ωB97M-V": 7.3, "PBE0-D3(BJ)": 6.2, "r²SCAN-D4": 7.0, "LC-ωPBE-D3(BJ)": 3.9, "ωB97M-V in C-PCM": 8.2}, "log10_of_the_dilute_rate_constant_from_the_separate_reactants_by_ωB97M-V_L_per_mol_s": 7.3}, {"celsius": 80, "barrier_by_ωB97M-V_kJ_per_mol": 43.7, "log10_of_the_rate_per_second_with_1_mol_per_L_of_etchant": {"ωB97M-V": 6.4, "PBE0-D3(BJ)": 5.7, "r²SCAN-D4": 6.6, "LC-ωPBE-D3(BJ)": 3.5, "ωB97M-V in C-PCM": 7.2}}], "net_reaction": {"about": "That bond's reaction with the neutral reagent, between separate molecules in the continuum with no explicit water, each at 1 mol/L but for water, which is pure. The path's own products may differ from these, as by taking up water. Against eight measured equilibria, ωB97M-V's net reactions are 28 kJ/mol (109%) too favourable for the four in which HF replaces a borate's OH, and 6 (47%) off on average for the rest.", "smiles": "OO + O[SiH2][Si]([GeH3])([GeH3])[GeH3] >> O + O[SiH2]O[Si]([GeH3])([GeH3])[GeH3]", "free_energy_at_25_C_kJ_per_mol": {"ωB97M-V": -503.6, "PBE0-D3(BJ)": -476.1, "r²SCAN-D4": -490.9, "LC-ωPBE-D3(BJ)": -491.6, "CCSD(T)": -511.9, "ωB97M-V in C-PCM": -503.8}, "energy_without_thermal_terms_by_ωB97M-V_kJ_per_mol": -519.6}, "other_saddles_or_held_points": {"about": "These are the structures' own B3LYP-D4 energies, with no thermal terms, above the reactants' complex. None is on the paths above.", "list": [{"between": ["an intermediate with the bond broken and a new group on the centre", "an adduct"], "is_a_saddle": true, "energy_kJ_per_mol": 40.6, "changing_bonds_ang": ["Si–Si 2.67"]}, {"between": ["the products' complex", "an intermediate with the bond broken and a new group on the centre"], "is_a_saddle": true, "energy_kJ_per_mol": 44.1, "changing_bonds_ang": ["Si–O 2.81", "O–O 1.58", "O–H 2.06"]}, {"between": ["the reactants' complex", "an intermediate with the bond whole"], "is_a_saddle": true, "energy_kJ_per_mol": 47.6, "changing_bonds_ang": ["Si–O 2.33"]}, {"between": ["the reactants' complex", "an adduct"], "is_a_saddle": true, "energy_kJ_per_mol": 60.5, "changing_bonds_ang": ["Si–O 2.27", "O–H 1.26", "O–H 1.16"]}, {"between": ["intermediate 1", "an intermediate with the bond whole"], "is_a_saddle": true, "energy_kJ_per_mol": 63.5, "changing_bonds_ang": ["Si–O 2.89", "Si–O 2.20"]}, {"between": ["the products' complex", "an intermediate with the bond whole"], "is_a_saddle": true, "energy_kJ_per_mol": 73.2, "changing_bonds_ang": ["Si–Si 2.41", "Si–O 2.37", "O–O 1.60"]}]}, "starts_in_the_search": 7944, "series": ["SiH₂(OH) bound to a larger piece of Si or SiGe, in which what changes is the group that leaves", "SiH₂(OH)–Si(GeH₃)₃ with each etchant"], "structures_ang": {"the separate cluster": ["O 2.427 1.069 -1.700", "Si 0.762 0.986 -1.816", "Si -0.188 -0.009 0.078", "Ge -2.569 -0.072 -0.149", "Ge 0.663 -2.236 0.282", "Ge 0.410 1.251 2.021", "H 2.909 0.254 -1.489", "H 0.333 2.397 -1.973", "H 0.366 0.236 -3.041", "H -3.146 1.354 -0.273", "H -2.982 -0.871 -1.404", "H -3.207 -0.745 1.084", "H 2.204 -2.222 0.387", "H 0.101 -2.924 1.544", "H 0.274 -3.086 -0.947", "H 1.944 1.315 2.180", "H -0.124 2.696 1.922", "H -0.178 0.606 3.294"], "the reactants' complex": ["O -1.886 0.652 0.007", "Si -1.254 0.038 -1.348", "Si 1.071 -0.328 -1.249", "Ge 2.275 1.722 -0.989", "Ge 1.787 -1.318 -3.307", "Ge 1.740 -1.800 0.517", "O -3.196 -0.911 1.582", "O -2.273 -2.017 1.716", "O -0.403 1.419 2.039", "O -0.571 -0.868 3.475", "O -3.082 3.029 -0.042", "H -2.704 -0.293 0.935", "H -1.873 -1.276 -1.716", "H -1.476 0.932 -2.530", "H 3.799 1.504 -1.125", "H 1.854 2.759 -2.054", "H 2.028 2.357 0.399", "H 1.146 -2.709 -3.512", "H 1.400 -0.443 -4.521", "H 3.320 -1.502 -3.333", "H 0.698 -2.913 0.760", "H 3.082 -2.486 0.170", "H 1.945 -1.041 1.846", "H -1.627 -1.673 2.392", "H 0.477 1.649 1.705", "H -0.931 1.148 1.226", "H -0.433 -0.015 2.983", "H 0.285 -1.320 3.425", "H -2.568 3.567 0.578", "H -2.630 2.136 -0.032"], "saddle 1": ["O -2.776 -1.243 -0.215", "Si -1.397 -1.212 0.740", "Si 0.710 -1.519 -0.254", "Ge 2.381 -0.167 0.809", "Ge 1.427 -3.791 -0.018", "Ge 0.731 -1.035 -2.592", "O -1.207 0.874 -0.078", "O -2.030 1.118 -1.259", "O 0.616 2.776 -0.529", "O -0.230 4.133 1.774", "O -2.448 2.409 1.703", "H -2.830 -0.456 -0.797", "H -1.354 -0.382 1.977", "H -1.612 -2.579 1.361", "H 3.008 0.855 -0.169", "H 1.791 0.635 1.991", "H 3.538 -1.029 1.365", "H 0.442 -4.776 -0.691", "H 2.820 -4.038 -0.644", "H 1.522 -4.194 1.473", "H 2.153 -1.170 -3.181", "H -0.192 -1.993 -3.379", "H 0.256 0.407 -2.896", "H -1.407 0.980 -1.996", "H 1.509 2.401 -0.541", "H 0.007 2.004 -0.346", "H 0.194 3.738 0.980", "H -1.044 3.589 1.870", "H -1.998 1.797 1.047", "H -2.581 1.868 2.495"], "intermediate 1": ["O -2.097 0.762 1.194", "Si -1.606 0.387 -0.493", "Si 0.102 -1.128 0.207", "Ge 1.713 -0.192 1.706", "Ge -0.964 -2.854 1.484", "Ge 1.363 -2.268 -1.475", "O -1.632 0.753 -3.237", "O -0.874 0.055 -2.195", "O 1.086 3.534 -0.099", "O 1.378 1.589 -2.123", "O -0.507 2.734 2.098", "H -2.294 0.007 1.769", "H -2.902 -0.236 -0.901", "H -1.474 1.847 -0.744", "H 2.765 -1.261 2.091", "H 1.073 0.299 3.025", "H 2.481 0.998 1.090", "H 0.055 -3.781 2.186", "H -1.871 -2.252 2.585", "H -1.862 -3.748 0.597", "H 2.294 -3.335 -0.847", "H 2.268 -1.313 -2.286", "H 0.451 -3.006 -2.482", "H 0.583 0.999 -2.188", "H 0.530 3.191 0.634", "H -2.325 0.107 -3.457", "H 2.117 0.980 -1.974", "H 1.158 2.801 -0.749", "H -1.099 1.980 1.828", "H 0.091 2.350 2.756"], "saddle 2": ["O 2.704 -0.411 0.949", "Si 1.190 -1.037 0.381", "Si -1.101 -1.285 -0.653", "Ge -1.352 -1.903 -2.950", "Ge -2.462 0.662 -0.371", "Ge -2.260 -2.999 0.569", "O 2.442 0.762 -1.394", "O 1.126 -0.057 -1.041", "O 2.307 1.334 2.958", "O 1.243 3.141 -0.790", "O 0.257 2.646 1.702", "H 3.128 0.102 0.230", "H 0.500 -0.861 1.702", "H 1.545 -2.472 0.169", "H -2.802 -2.260 -3.367", "H -0.488 -3.141 -3.304", "H -0.893 -0.770 -3.902", "H -2.013 1.822 -1.294", "H -3.975 0.449 -0.638", "H -2.362 1.207 1.080", "H -2.241 -2.739 2.097", "H -1.618 -4.395 0.363", "H -3.752 -3.147 0.175", "H 0.875 2.986 0.118", "H 3.085 1.908 3.024", "H 2.088 1.671 -1.206", "H 1.822 3.913 -0.700", "H 2.524 0.681 2.238", "H 0.971 2.167 2.195", "H -0.488 2.026 1.659"], "the products' complex": ["O -0.143 1.909 0.116", "Si -1.674 1.454 0.124", "Si -1.212 -1.646 0.071", "Ge 0.577 -1.469 -1.519", "Ge -0.378 -2.702 2.052", "Ge -2.950 -2.994 -0.875", "O -1.848 -0.168 0.458", "O 0.841 4.234 1.003", "O 1.406 2.263 -1.977", "O 1.673 0.873 1.734", "O 3.518 1.879 -0.141", "H 1.315 1.488 -2.551", "H -2.483 2.131 1.177", "H -2.333 1.684 -1.195", "H 0.186 -0.559 -2.705", "H 0.893 -2.871 -2.087", "H 1.872 -0.910 -0.896", "H 0.029 -4.159 1.743", "H -1.445 -2.730 3.169", "H 0.868 -1.978 2.610", "H -4.135 -3.149 0.105", "H -3.497 -2.369 -2.177", "H -2.422 -4.406 -1.210", "H 1.797 4.102 0.916", "H 2.865 2.027 -0.861", "H 0.760 2.099 -1.223", "H 0.933 1.208 1.144", "H 1.572 -0.091 1.747", "H 2.972 1.475 0.570", "H 0.445 3.377 0.679"]}, "run_times": ["search by a learned potential (OrbMol-v2) plus a model of solvation (30 atoms): 1,058 s on 32 vCPUs (AMD EPYC).", "convergence of saddles, with the descents to their ends, by B3LYP-D4 in C-PCM water, in PySCF, 8 runs (30 atoms): 876 to 1,975 s each on 16 vCPUs (AMD EPYC).", "relaxation of the lowest candidates by B3LYP-D4 in C-PCM water, in PySCF, 3 runs (30 atoms): 672 to 1,001 s each on 16 vCPUs (AMD EPYC).", "vibrations by B3LYP-D4 in C-PCM water, in PySCF, 5 runs (30 atoms): 724 to 1,352 s each on 32 vCPUs (AMD EPYC).", "def2-TZVPD single points in PySCF, in four functionals in SMD water, and in ωB97M-V also in C-PCM and a vacuum, 10 runs (30 atoms): 752 to 1,213 s each on 8 vCPUs (AMD EPYC, Intel Xeon).", "search by a learned potential (OrbMol-v2) plus a model of solvation, 3 runs (12 to 19 atoms): 29 to 329 s each on 16 vCPUs (AMD EPYC, Intel Xeon).", "relaxation of the lowest candidates by B3LYP-D4 in C-PCM water, in PySCF, 2 runs (18 to 19 atoms): 210 to 327 s each on 8 vCPUs (Intel Xeon).", "vibrations by B3LYP-D4 in C-PCM water, in PySCF, 2 runs (18 to 19 atoms): 345 to 451 s each on 16 vCPUs (AMD EPYC).", "relaxation of the lowest candidates by B3LYP-D4 in C-PCM water, in PySCF, 3 runs (3 to 12 atoms): 17 to 139 s each on 4 vCPUs (AMD EPYC).", "vibrations by B3LYP-D4 in C-PCM water, in PySCF, 3 runs (3 to 12 atoms): 7 to 170 s each on 4 vCPUs (AMD EPYC).", "search by a learned potential (OrbMol-v2) plus a model of solvation, 2 runs (3 to 4 atoms): 10 to 60 s each on 4 vCPUs (AMD EPYC).", "def2-TZVPD single points in PySCF, in four functionals in SMD water, and in ωB97M-V also in C-PCM and a vacuum, 5 runs (3 to 19 atoms): 18 to 438 s each on 4 vCPUs (AMD EPYC, Intel Xeon)."]}